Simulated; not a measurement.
{"fragment": "NiCl", "formula": "NiCl", "covered_by": "N(CH3)2*, 4 in the cell, or 3.5 a nm²", "face": "NiSi₂(111)", "about": "Part of a network of reactions for the thermal atomic layer deposition of NiSi2 on itself. The slab was cut from the crystal at rev-vdW-DF2's lattice (a = 5.437 Å), and is 10.9 Å thick, with its lowest 50% of atoms held and Si outermost. In rev-vdW-DF2 it had the lowest surface energy of 18 endings of 9 low-index faces that aren't polar, each in its smallest cell, at chemical potentials midway between those of the film's equilibria with its two neighbouring solids. In rev-vdW-DF2's tests of this slab with Cl, CO and an adatom, a finer k-mesh than the energies' moved an energy of adsorption by up to 0.02 eV (2.5%), a wider cell (where the site was the same) by 0.009 eV (1.1%), and more held layers by 0.01 eV (1.2%), where the percentages are of those energies' mean size.", "method": "Plane-wave PAW DFT in our DFT code. rev-vdW-DF2 made the structures and vibrations, from starts that learned potentials proposed, and r²SCAN+rVV10, optB88-vdW and RPBE are single points on those structures. optB88-vdW is close kin to rev-vdW-DF2, so their agreement shows little. RPBE has no dispersion, so it binds large fragments too weakly, to the slab and to each other. A star marks what is adsorbed. Energies are electronic, with no zero-point energy unless they say so. PET-MAD ran with D3 dispersion. The slab is Ni36Si72, with its lowest 54 atoms held, in a cell of 1.15 nm² by 27.5 Å, with a dipole correction. Its k-mesh is 2×2 shifted for structures and 3×3 shifted for energies, which are extrapolated from a Gaussian smearing of 0.2 eV. Each energy had a search for lower electronic states. rev-vdW-DF2's also tested for a magnet, and the other methods have spin only where it found one. In a bond or a structure the slab's atoms are marked (s) and the layer's (l), and z is from the slab's highest atom under the layer alone. Atoms count as bonded within 1.22 times the sum of their covalent radii plus 0.1 Å, and hollows of different stacking aren't told apart. Wavenumbers are with the slab held still, so by the reduced mass the stretch of a bond to one of its atoms is too low, by up to about half where that atom is much the lighter. The layer is held still too, so the stretch of a heavy atom's bond to one of its light atoms can be several times too low. The layer's copies are spectators, and whatever the equation names is added to them. Every structure has that same count, which stay whole on the slab but are arranged anew, and its energy is taken against the layer alone, as its own search arranged it, which needn't be the lowest way. What is added can squeeze the spectators into the rest of a small cell, which can cost more than on a wide face at this coverage. Only a metal atom that is added, bare or in a complex, may bond to spectators, and not if one of its ligands is their like. Any other bond to one counts as another species, and so as another step. Whether such a layer would form, or last at a process's temperature, isn't tested here.", "the_layer_alone_in_rev-vdW-DF2": {"copies_by_their_bonds": {"N to 1 Si": 4}}, "known_errors": ["Against 9 binding energies of H, O and small molecules on Ru, Rh and Ir, derived from measurements, the mean absolute error was 0.33 eV (29% of the mean size) in rev-vdW-DF2, 0.49 (43%) in r²SCAN+rVV10, 0.33 (29%) in optB88-vdW and 0.29 (25%) in RPBE. In rev-vdW-DF2, all of them were too strong. RPBE's error is mostly that of NH₃ and two alkanes, which it binds too weakly or not at all. In rev-vdW-DF2, 7 differences between them of over 0.2 eV (0.61 on average) were 25% off, and 100% had the right sign. So rev-vdW-DF2 missed our pass mark (0.2 eV and 25%, with differences under 50% off and 85% right in sign). Trends between faces are barely tested. No measured case had a halogen, a precursor or a large ligand, or was on Mo or a compound.", "In all 26 whole reactions that were checked against tabulated enthalpies (of metal halides, carbonyls and RuO₄), all four methods put the way from the gaseous precursor to the film too far uphill, by a mean 1.6 to 1.9 eV a molecule (47% to 57% of the mean size). Their spread doesn't show this error, and how it's shared among the steps is unknown.", "That check is of clean faces. Among spectators only two values were checked, water's binding among O on Ru and CO's barrier to burning among O on Rh (with 0.44 of a layer, against the measured 0.5), and the mean absolute error was 0.18 eV (20% of the mean size) in rev-vdW-DF2, 0.33 (37%) in r²SCAN+rVV10, 0.18 (21%) in optB88-vdW and 0.27 (30%) in RPBE. These are too few for a pass.", "A lower arrangement may exist. A fragment that is no step's reactant has seldom had such a start.", "Of 161 random states and tops on covered faces, a search twice as long from another seed found one lower by over 0.1 eV for 29 (18%), by 1.12 eV at most, and only a higher one for 25. It found one for 1 of the 2 that had none.", "In 14 random cases with no spin in the narrower cells, VASP's r²SCAN+rVV10 gave the saddles' heights over their two ends within 0.008 eV of this program's on average (1.0% of their mean size), and 0.04 eV at worst."], "search": "The learned potential PET-MAD relaxed 65 starts, and then 48 changes to the lowest. Some were set aside, as it broke up (2 starts). Another learned potential relaxed the lowest again. DFT relaxed 4 of the proposed structures.", "reaction": "Ni(solid) + HCl(g) → NiCl* + 0.5 H2(g)", "its_energy_eV": {"covered": {"rev-vdW-DF2": -1.3, "r²SCAN+rVV10": -1.31, "optB88-vdW": -1.36, "RPBE": -0.81, "range": "0.55 eV, 46% of their mean size (0.06 eV without RPBE)", "signs": "agree"}, "clean": {"rev-vdW-DF2": -1.35, "r²SCAN+rVV10": -1.41, "optB88-vdW": -1.36, "RPBE": -1.15}}, "rise_from_the_clean_face_eV": {"rev-vdW-DF2": 0.05, "r²SCAN+rVV10": 0.1, "optB88-vdW": 0.0, "RPBE": 0.34, "range": "0.34 eV, 278% of their mean size (0.10 eV without RPBE)", "signs": "too near zero to tell"}, "in_rev-vdW-DF2": {"bonded": "Ni to 3 Ni and 4 Si", "bonded_on_the_clean_face": "Ni to 3 Ni and 4 Si; Cl to 1 Si", "bonds_to_the_slab_Å": {"Ni1–Si(s)": [2.28, 2.33, 2.33, 2.33], "Ni1–Ni(s)": [2.65, 2.65, 2.65]}, "own_bonds_Å": {"Ni1–Cl2": 2.23}, "bader_charge_e": -0.64, "bader_charges_e": {"Ni1": -0.03, "Cl2": -0.61}, "work_function_eV": {"the_layer_alone": 3.8, "with_it": 4.45}, "wavenumbers_cm-1": "36 60 150 163 166 309", "to_the_nearest_spectators_Å": ["Ni1–H(l) 2.92", "Cl2–H(l) 3.36", "Cl2–H(l) 3.54"], "structure_Å": "Ni1 0.00 0.00 0.52; Cl2 -0.04 -0.30 2.72; Si(s) 0.00 0.00 -1.77; Ni(s) -1.92 -1.10 -0.94; Ni(s) 1.92 -1.09 -0.93; Ni(s) 0.00 2.22 -0.93; Si(s) 0.00 -2.24 -0.11; Si(s) -1.94 1.13 -0.11; Si(s) 1.94 1.13 -0.10; H(l) 0.41 2.43 2.08; H(l) -0.85 -3.55 2.45; H(l) 1.44 -3.37 1.79"}, "run_times": ["a search for a fragment's layers with the learned potential PET-MAD (189 atoms): 6,676 s on 16 vCPUs (AMD EPYC).", "anneals by molecular dynamics, and relaxations with a learned potential, and not DFT (144 atoms): 36 s on one shared H100.", "relaxations with a learned potential, and not DFT, 2 runs (144 to 146 atoms): 2 to 3 s each on one shared H100.", "rev-vdW-DF2 relaxation of a slab in our DFT code, 8 runs (144 to 146 atoms): 121 to 403 s each on 16 vCPUs (AMD EPYC, Intel Xeon).", "rev-vdW-DF2 single point on a slab in our DFT code, with a search for lower electronic states, 4 runs (144 to 146 atoms): 49 to 342 s each on 16 vCPUs (AMD EPYC, Intel Xeon).", "a search for a fragment's poses with the learned potential PET-MAD (110 atoms): 280 s on 16 vCPUs (AMD EPYC).", "a search for a fragment's poses among spectators with the learned potential PET-MAD (146 atoms): 1,042 s on 16 vCPUs (Intel Xeon).", "r²SCAN+rVV10 single point on a slab in our DFT code, with a search for lower electronic states, 2 runs (144 to 146 atoms): 164 to 288 s each on 16 vCPUs (AMD EPYC, Intel Xeon).", "optB88-vdW single point on a slab in our DFT code, with a search for lower electronic states, 2 runs (144 to 146 atoms): 97 to 119 s each on 16 vCPUs (AMD EPYC, Intel Xeon).", "RPBE single point on a slab in our DFT code, with a search for lower electronic states, 2 runs (144 to 146 atoms): 74 to 139 s each on 16 vCPUs (AMD EPYC, Intel Xeon).", "rev-vdW-DF2 force constants of an adsorbate by finite differences in our DFT code (146 atoms): 245 s on 16 vCPUs (AMD EPYC)."]}